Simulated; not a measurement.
{"formula": "BaPdCuP2", "space_group": "I-4m2", "property": "orbital make-up of the electronic states", "method": {"name": "r²SCAN, with Löwdin's projections of the states", "program": "our DFT code", "known_error": "In our tests on 61 crystals, our DFT code and VASP agreed within 0.05 eV on a centre and 1 point on a share nine times in ten, but another choice of orbitals often changes a share by 10 to 60% of itself, and typically moves a centre by 0.1 eV, or by 0.3 for an early metal's d and 0.7 for a metal's p."}, "notes": ["Our DFT code projects the states on free atoms' orbitals, made orthogonal by Löwdin's method, and our own script averages over energy, so counts and shares are approximate.", "A shell's centre is the mean energy of the middle 80% of its filled states, over all its element's atoms, and its marks are the means around their 10% and 90% points. Its count includes its share of the bonds, so a formally empty shell has one too.", "Energies are from the Fermi level, and states are counted down to −12 eV, or −17 for Ba 5p and P 3p. A shell may have gaps between its marks, so its centre is a mean and needn't be a level. Weight in a distant band can pull a mark far out, and the centre too.", "Densities of states are of both spins, and are converged to about 5%, except beside narrow peaks and in dips. Those at the Fermi level are averaged over about 0.1 eV, so beside a steep edge they take in its tail.", "The rest of the states lies in shells that aren't named, such as most elements' outer s, or in no orbital, as between the atoms. Most metals' empty p shells aren't projected on, so their neighbours' counts and shares take in part of that weight.", "The empty d shell of Ba is projected on for the shares, and not for the counts.", "The d shell of Ba is wide enough to take in part of the neighbours' states, so its weight at the Fermi level can be too high.", "These states are calculated without spin–orbit coupling, which would split Ba 5p."], "values": {"filled_shells": {"Ba 5p": {"electrons_per_atom": 6.0, "centre_eV": -12.98, "lower_mark_eV": -13.8, "upper_mark_eV": -10.4}, "Pd 4d": {"electrons_per_atom": 9.4, "centre_eV": -3.17, "lower_mark_eV": -5.0, "upper_mark_eV": -1.2}, "Cu 3d": {"electrons_per_atom": 9.8, "centre_eV": -2.96, "lower_mark_eV": -4.1, "upper_mark_eV": -1.8}, "P 3p": {"electrons_per_atom": 4.0, "centre_eV": -3.68, "lower_mark_eV": -6.9, "upper_mark_eV": -0.8}}, "states_at_the_fermi_level_per_eV_per_atom": 0.27, "mean_states_per_eV_per_atom_in_ranges_from_the_fermi_level": {"−1.5 to 0 eV": 0.62, "−0.3 to 0 eV": 0.33, "0 to 0.3 eV": 0.24, "0 to 1.5 eV": 0.27}, "shares_at_the_fermi_level_percent": {"P 3p": 47, "Pd 4d": 21, "Ba 5d": 13, "Cu 3d": 9, "the rest": 10}, "states_at_the_fermi_level_per_eV_per_atom_of_its_element": {"Ba 5d": 0.17, "Pd 4d": 0.28, "Cu 3d": 0.12, "P 3p": 0.32}}, "structure": {"cell": {"a": 4.328, "c": 9.898}, "sites": [["Ba", "2a", 0, 0, 0], ["Pd", "2c", 0, 0.5, 0.25], ["Cu", "2d", 0, 0.5, 0.75], ["P", "4e", 0, 0, 0.3793]], "relaxed_in": "r²SCAN", "starting_structure": "a calculated one from the Alexandria database"}, "ground_state": {"method": "r²SCAN", "program": "our DFT code", "energy_above_hull_meV_per_atom": 89, "magnetic_order": "none"}, "notes_on_the_results": {"notes": ["Within 1.5 eV of the Fermi level the density of states, per eV and atom and averaged over about 0.1 eV, is highest (1.24) at −1.25 eV. It stays above half of that from −1.68 to −0.98 eV, which reaches beyond those 1.5 eV. Within 1.5 eV of the Fermi level it is lowest (0.14) at +0.85 eV."]}, "run_times": {"this_property": ["Our DFT code, r²SCAN single point with density of states, 2 runs (5 atoms, 9×9×9 k-mesh, 17×17×17 k-mesh for the density of states): 45 to 48 s each on 4 vCPUs (AMD EPYC).", "Of these, the runs added for the analysis of the shells (methods run: r²SCAN) used 3.0 vCPU-minutes.", "Of these, the runs added for the analysis of the Fermi level (methods run: r²SCAN) used 3.2 vCPU-minutes.", "A calculation may also rest on runs that weren't added for it."]}}